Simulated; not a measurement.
{"formula": "ScMgZn2", "space_group": "P6_3/mmc", "property": "plasma frequency and Fermi velocity", "method": {"name": "r²SCAN", "program": "The DFT code and BoltzTraP2 26.3.1", "known_error": "In our tests on 28 metals, its plasma frequencies missed the measured ones by 13% in the median and were mostly too high, most of all in the magnets Fe and FeSn, at 1.7 and 2.6 times the measured."}, "notes": ["BoltzTraP2 interpolated the bands from 135 irreducible k-points. The sums over the Fermi surface are at 300 K, without spin–orbit coupling. The plasma frequency is Drude's, unscreened. All electrons are taken to have one mean free path λ, which isn't calculated. Correlations that make electrons heavier are left out."], "values": {"plasma_frequency_eV": 3.62, "rms_fermi_velocity_1e5_m_per_s": 5.19, "resistivity_times_mean_free_path_1e-16_ohm_m2": 21.1, "lowest_plasma_frequency_eV": 2.99, "highest_plasma_frequency_eV": 4.64, "resistivity_times_mean_free_path_along_best_axis_1e-16_ohm_m2": 14.1, "resistivity_times_mean_free_path_along_worst_axis_1e-16_ohm_m2": 28.1}, "structure": {"cell": {"a": 4.547, "c": 8.066}, "sites": [["Sc", "2c", "1/3", "2/3", 0.25], ["Mg", "2a", 0, 0, 0], ["Zn", "4f", "1/3", "2/3", 0.5954]], "relaxed_in": "r²SCAN", "starting_structure": "a calculated one from the Open Quantum Materials Database"}, "ground_state": {"method": "r²SCAN", "program": "dft", "energy_above_hull_meV_per_atom": 36, "magnetic_order": "none"}, "notes_on_the_results": {"notes": ["The plasma frequency is 2.99 eV in the ab plane and 4.64 along c, with a root mean square of 3.62. On their own k-mesh, these sums have 0.34 states per eV and atom at the Fermi level.", "The resistivity times λ is 28.1 × 10⁻¹⁶ Ω m² in the ab plane and 14.1 along c, with a harmonic mean of 21.1.", "The remaining notes are on the crystal's structure and ground state.", "The crystal lies 36 meV per atom above another structure of this formula, one from the Materials Project in space group Fm-3m."]}, "run_times": {"this_property": ["r²SCAN single point with band energies, 2 runs (8 atoms, 405 k-points): 19 s (bands at 56 k-points) and 26 s (bands at 135 k-points) on 4 vCPUs (Intel Xeon).", "r²SCAN single point with band energies (8 atoms, 405 k-points, bands at 320 k-points): 6 s on 16 vCPUs (AMD EPYC).", "BoltzTraP2, band interpolation and Boltzmann transport, 2 runs (8 atoms): 5 s (4 bands, 56 irreducible k-points) and 8 s (6 bands, 135 irreducible k-points) on 4 vCPUs (AMD EPYC).", "Together these used 5.5 vCPU-minutes."]}}